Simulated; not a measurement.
{"formula": "Mg2TiGeN4", "space_group": "Pmn2_1", "property": "band gap", "method": {"name": "HSE06, without phonons or spin–orbit coupling, but for the values that name the coupling", "program": "dft", "known_error": "In our tests on 150 semiconductors to which it gave 1 to 4 eV, HSE06 missed the measured gap by 0.3 eV on average, and was up to about 1 eV too narrow in ionic ones."}, "notes": ["HSE06's band edges were sought on its k-mesh, at points where the ground state's bands lie at or near their edges, and where its own levels pointed to a narrower gap. So a place that symmetry doesn't fix is usually taken from those bands, and is only rough.", "Coordinates of k are in the reciprocal axes of the conventional cell."], "structure": {"cell": {"a": 6.505, "b": 5.762, "c": 5.15}, "sites": [["Mg", "4b", 0.2491, 0.1693, 0], ["Ti", "2a", 0, 0.3417, 0.4941], ["Ge", "2a", 0, 0.6644, 0.991], ["N", "2a", 0, 0.3636, 0.1252], ["N", "2a", 0, 0.6479, 0.6289], ["N", "4b", 0.2439, 0.8161, 0.0894]], "relaxed_in": "r²SCAN", "starting_structure": "a calculated one from the Alexandria database"}, "values": {"band_gap_eV": 3.98, "gap_type": "indirect", "valence_top_at": "near k = (0, 0.04, 0.44)", "conduction_bottom_at": "zone-boundary point k = (0, 0.5, 0)", "least_direct_gap_eV": 4.24, "least_direct_gap_at": "near k = (0, 0.4, 0)", "band_gap_with_spin_orbit_eV": 3.97}, "ground_state": {"method": "r²SCAN", "program": "dft", "energy_above_hull_meV_per_atom": 80, "band_gap_eV": 3.07, "magnetic_order": "none"}, "notes_on_the_results": {"notes": ["The gap with spin–orbit coupling is HSE06's, less the 0.01 eV that the coupling takes from the gap in r²SCAN on this structure."]}, "run_times": {"this_property": ["HSE06 single point with band energies (16 atoms, 36 k-points, bands at 9 k-points): 26 s on 16 vCPUs (AMD EPYC).", "r²SCAN+SOC single point with band energies (16 atoms, 48 k-points, with a search for the band edges over many further k-points): 43 s on 16 vCPUs (AMD EPYC).", "Together these used 18 vCPU-minutes.", "Of these, the runs added for a study of the band edges with spin–orbit coupling (methods run: r²SCAN+SOC) used 11 vCPU-minutes.", "A calculation may also rest on runs that weren't added for it."]}}